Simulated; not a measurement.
{"formula": "CoRu3", "space_group": "P-6m2", "property": "vacancy", "of": {"defect": "Ru vacancy", "site": ["Ru", "2h", "1/3", "2/3", 0.2462], "charge": 0}, "method": {"name": "r²SCAN supercell, relaxed in a fixed cell", "program": "dft", "known_error": "In 25 pure metals the vacancy's energy was 0.3 eV from the measured one on average and up to 1.1 eV off; no alloy or metallic compound was checked, and of magnetic compounds only two oxides, whose O vacancies were 0.3 and 0.9 eV too high."}, "notes": ["Those differ slightly, which adds to the error of any difference between the runs, and can by itself fail a check.", "It is in a ferromagnetic supercell of 48 atoms that repeats every 9.3 Å.", "An element's sites are numbered in the order in which the structure lists them.", "The remaining notes are on the crystal's structure and ground state.", "r²SCAN puts the magnetic metals Cr, Fe and Co too low in energy beside many of their compounds, so one that has been made can seem unstable, most of all where that element is among its competing phases.", "r²SCAN can give a metal moments that are too large, or that the real one lacks, and can choose the wrong order."], "caution": "Some of these results are doubtful; see the notes after them.", "structure": {"cell": {"a": 2.677, "c": 8.337}, "sites": [["Co", "1a", 0, 0, 0], ["Ru", "1b", 0, 0, 0.5], ["Ru", "2h", "1/3", "2/3", 0.2462]], "relaxed_in": "r²SCAN", "starting_structure": "an ordered model of a disordered alloy, made by putting other elements into a structure from the Materials Project or the Crystallography Open Database and relaxing it with the learned potential PET-OMat"}, "values": {"formation_energy_with_its_atom_put_in_its_element_eV": 2.41, "the_same_with_no_atom_moved_eV": 2.5, "element_as": "hcp Ru (space group P6_3/mmc)", "change_of_net_moment_muB": 0.4}, "ground_state": {"method": "r²SCAN", "program": "dft", "energy_above_hull_meV_per_atom": 108, "magnetic_order": "ferromagnetic"}, "notes_on_the_results": {"notes": ["Of the sites that DFT relaxed, the cheapest is Ru2.", "Relaxing moves the nearest atoms: 3 Co by 0.07 Å inwards on average; 9 Ru by 0.02 Å inwards on average.", "A learned potential (PET-OMat) gave DFT its first guesses, and found no other low minimum by pushing the atoms around this vacancy. Also relaxed: Ru1, 0.12 eV higher (its largest move is Ru's 0.06 Å).", "The crystal lies above a mixture that has elemental Ru, so Ru's chemical potential in it may be above the element's, which would raise the energy by as much."]}, "run_times": {"this_property": ["The learned potential PET-OMat, relaxations of a supercell with a vacancy (47 atoms, 2 defect positions): 23 s on 16 vCPUs (Intel Xeon).", "r²SCAN relaxation in a fixed cell, 3 runs (3×3×3 k-mesh, spin-polarised): from 69 s (48 atoms, 4 steps) to 76 s (47 atoms, 5 steps) on 16 vCPUs (AMD EPYC), summing to 3.6 min.", "r²SCAN single point, 3 runs (spin-polarised): from 48 s (47 atoms, 3×3×3 k-mesh) to 4.3 min (47 atoms, 245 k-points) on 16 vCPUs (AMD EPYC), summing to 6.0 min.", "r²SCAN single point (4 atoms, 324 k-points, spin-polarised): 11 s on 4 vCPUs (AMD EPYC).", "r²SCAN single point, 2 runs (47 atoms, spin-polarised): 2.5 min (3×3×3 k-mesh) and 15 min (245 k-points) on 16 vCPUs (AMD EPYC).", "Together these used 7.4 vCPU-hours.", "Its runs, timed or not, include those on the perfect crystal, but not any shared ones behind its element's energy."]}}